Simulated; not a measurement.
{"series": "PtI2*, on the clean faces of conductors", "what_changes": "the face", "about": "These values are gathered from the members' own records, and the series may have further members that aren't given here. A pair of members is compared in the methods that have both. The methods disagree on it if two put it in opposite orders, each by more than any stated margin, and it's otherwise too close to tell if one is within that margin. Signs are counted likewise. A percentage is null where the mean size is within the margin. Agreement between methods doesn't show that they're right.", "quantities": [{"quantity": "the energy of PtI2(g) → PtI2*, in eV", "methods_and_checks": ["Plane-wave PAW DFT. rev-vdW-DF2 made the structures and vibrations, from starts that learned potentials proposed, and r²SCAN+rVV10, optB88-vdW and RPBE are single points on those structures. optB88-vdW is close kin to rev-vdW-DF2, so their agreement shows little, and RPBE has no dispersion, so it binds large fragments too weakly. A star marks what is adsorbed. Each fragment is alone in its cell on a clean face, where a film that grows is crowded and rough. Energies are electronic, with no zero-point energy unless they say so. Against 9 binding energies of H, O and small molecules on Ru, Rh and Ir, derived from measurements, the mean absolute error was 0.33 eV (29% of the mean size) in rev-vdW-DF2, 0.49 (43%) in r²SCAN+rVV10, 0.33 (29%) in optB88-vdW and 0.29 (25%) in RPBE. In rev-vdW-DF2, all of them were too strong. RPBE's error is mostly that of NH₃ and two alkanes, which it binds too weakly or not at all. In rev-vdW-DF2, 7 differences between them of over 0.2 eV (0.61 on average) were 25% off, and 100% had the right sign. So rev-vdW-DF2 missed our pass mark (0.2 eV and 25%, with differences under 50% off and 85% right in sign). Trends between faces are barely tested. No measured case had a halogen, a precursor or a large ligand, or was on Mo or a compound. In all 26 whole reactions that were checked against tabulated enthalpies (of metal halides, carbonyls and RuO₄), all four methods put the way from the gaseous precursor to the film too far uphill, by a mean 1.6 to 1.9 eV a molecule (47% to 57% of the mean size). Their spread doesn't show this error, and how it's shared among the steps is unknown."], "members": [{"member": "Pt(111)", "rev-vdW-DF2": -4.43, "r²SCAN+rVV10": -4.96, "optB88-vdW": -4.33, "RPBE": -2.71}, {"member": "PtSi(011)", "rev-vdW-DF2": -4.55, "r²SCAN+rVV10": -5.01, "optB88-vdW": -4.5, "RPBE": -3.29}], "agreement": {"margin": 0.05, "all methods but RPBE": {"on_each_member's_sign": {"agree": 2, "disagree": 0}, "on_each_pair's_order": {"agree": 0, "disagree": 0, "too_close_to_tell": 1}}, "all methods": {"on_each_member's_sign": {"agree": 2, "disagree": 0}, "on_each_pair's_order": {"agree": 0, "disagree": 0, "too_close_to_tell": 1}}, "r²SCAN+rVV10 against rev-vdW-DF2": {"on_each_member's_sign": {"agree": 2, "disagree": 0}, "on_each_pair's_order": {"agree": 0, "disagree": 0, "too_close_to_tell": 1}, "mean_difference": -0.495, "mean_absolute_difference_as_percent_of_the_mean_size": 11.0, "mean_absolute_difference_in_changes_between_members_as_percent_of_their_mean_size": 58.3}, "optB88-vdW against rev-vdW-DF2": {"on_each_member's_sign": {"agree": 2, "disagree": 0}, "on_each_pair's_order": {"agree": 1, "disagree": 0}, "mean_difference": 0.075, "mean_absolute_difference_as_percent_of_the_mean_size": 1.7, "mean_absolute_difference_in_changes_between_members_as_percent_of_their_mean_size": 41.7}, "RPBE against rev-vdW-DF2": {"on_each_member's_sign": {"agree": 2, "disagree": 0}, "on_each_pair's_order": {"agree": 1, "disagree": 0}, "mean_difference": 1.49, "mean_absolute_difference_as_percent_of_the_mean_size": 33.2, "mean_absolute_difference_in_changes_between_members_as_percent_of_their_mean_size": 383.3}}}]}